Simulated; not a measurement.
{"formula": "Ni3Co3Te2O16", "space_group": "Cm", "property": "plasma frequency and Fermi velocity", "method": {"name": "r²SCAN+U (U = 2.4 eV on Ni and 2.3 eV on Co)", "program": "The DFT code and BoltzTraP2 26.3.1", "known_error": "In our tests on 28 metals, its plasma frequencies missed the measured ones by 13% in the median and were mostly too high, most of all in the magnets Fe and FeSn, at 1.7 and 2.6 times the measured."}, "notes": ["BoltzTraP2 interpolated the bands from 617 irreducible k-points. The sums over the Fermi surface are at 300 K, without spin–orbit coupling. The plasma frequency is Drude's, unscreened. All electrons are taken to have one mean free path λ, which isn't calculated. Correlations that make electrons heavier are left out.", "These figures depend on the U, and this method can leave a real Mott insulator metallic.", "These are the figures of the magnetic order that is given, and can change much with that order.", "The remaining notes are on the crystal's structure and ground state.", "r²SCAN+U can choose the wrong magnetic order, or give one to a crystal that really has none."], "caution": "The crystal's structure or ground state is in some doubt; see the notes after the results.", "structure": {"cell": {"a": 9.75, "b": 5.632, "c": 8.977, "beta": 90.35}, "sites": [["Ni", "2a", 0, 0, 0], ["Ni", "4b", 0.0864, 0.2515, 0.5005], ["Co", "2a", 0.3395, 0, 0.5021], ["Co", "4b", 0.2531, 0.2532, 0.0008], ["Te", "2a", 0.5002, 0, 0.7776], ["Te", "2a", 0.8349, 0, 0.2758], ["O", "2a", 0.0044, 0, 0.3797], ["O", "2a", 0.1693, 0, 0.5976], ["O", "2a", 0.1695, 0, 0.0986], ["O", "2a", 0.3311, 0, 0.8833], ["O", "2a", 0.5047, 0, 0.401], ["O", "2a", 0.6544, 0, 0.6351], ["O", "2a", 0.6855, 0, 0.1256], ["O", "2a", 0.8342, 0, 0.8975], ["O", "4b", 0.0863, 0.244, 0.8834], ["O", "4b", 0.2537, 0.2437, 0.381], ["O", "4b", 0.4111, 0.2746, 0.1236], ["O", "4b", 0.4239, 0.2245, 0.6283]], "relaxed_in": "r²SCAN+U (U = 2.4 eV on Ni and 2.3 eV on Co)", "starting_structure": "a calculated one from the Alexandria database"}, "values": {"plasma_frequency_eV": 0.85, "rms_fermi_velocity_1e5_m_per_s": 1.11, "resistivity_times_mean_free_path_1e-16_ohm_m2": 81.5, "lowest_plasma_frequency_eV": 0.44, "highest_plasma_frequency_eV": 1.08, "resistivity_times_mean_free_path_along_best_axis_1e-16_ohm_m2": 51.8, "resistivity_times_mean_free_path_along_worst_axis_1e-16_ohm_m2": 240, "spin_polarisation_of_current_percent": 100}, "ground_state": {"method": "r²SCAN+U", "program": "dft", "energy_above_hull_meV_per_atom": 133, "magnetic_order": "ferromagnetic"}, "notes_on_the_results": {"notes": ["The plasma frequency is 1.08 eV at 5° from a, 0.89 along b and 0.44 at 5° from the normal to the ab plane, with a root mean square of 0.85.", "The resistivity times λ is 51.8 × 10⁻¹⁶ Ω m² at 5° from a, 74.8 along b and 240 at 5° from the normal to the ab plane, with a harmonic mean of 81.5.", "The mean plasma frequency is 0.85 eV for the majority spin and 0.00 eV for the minority spin, which add in squares. In these sums the two spins have 0.23 and 0.00 states per eV and atom. With one relaxation time, the current's spin polarisation is 100%, in favour of the majority spin.", "The remaining notes are on the crystal's structure and ground state.", "The crystal comes out as a metal with its U, which suits insulators: a U favours moments, and an order of charges or orbitals that would open a gap can be missed."]}, "run_times": {"this_property": ["r²SCAN+U single point with band energies, 6 runs (24 atoms, 360 k-points, spin-polarised): from 1.8 min (bands at 86 k-points) to 3.6 min (bands at 308 k-points) on 16 vCPUs (AMD EPYC), summing to 18 min.", "BoltzTraP2, band interpolation and Boltzmann transport, 3 runs (24 atoms, 6 bands): from 3 s (617 irreducible k-points) to 4 s (262 irreducible k-points) on 4 vCPUs (AMD EPYC), summing to 11 s.", "Together these used 4.8 vCPU-hours."]}}